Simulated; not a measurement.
{"formula": "Ba2AgSn6", "space_group": "P-3m1", "property": "Mössbauer parameters", "of": {"nucleus": "119Sn"}, "method": {"name": "r²SCAN", "program": "dft", "known_error": "In our tests its isomer shifts missed 27 measured ones by 0.12 mm/s on average, and its splittings were typically a quarter off, and too large for tin(II)."}, "notes": ["The parameters are for atoms at rest. Velocities are for the γ ray of 23.87 keV. The splitting has the sign of eQVzz, for the excited level's tabulated quadrupole moment Q of −132 mb (Stone, IAEA, INDC(NDS)-0833, 2021).", "The isomer shift is against CaSnO₃ or SnO₂, from the density at the nucleus by a straight line that is fitted to the measured shifts of 27 sites. How well it ranks similar crystals hasn't been tested.", "Spin–orbit coupling is left out, which can move the gradients at and beside Sn. In our tests it moved some heavy elements' by next to nothing, and Bi's in Bi₂Se₃ by over half.", "The remaining notes are on the crystal's structure and ground state.", "r²SCAN puts grey tin, the reference for Sn, about 0.1 eV per atom too far below white tin, the metal (against the real difference in Mehl et al., arXiv:2010.07168). So a metal's formation energy can be about 0.1 eV too high for each Sn atom, as our fit to measured intermetallics also finds, with a wide scatter. That changes its energy above the hull only where elemental Sn is a competing phase."], "values": {"sites": {"Sn": {"isomer_shift_mm_per_s": 2.41, "quadrupole_splitting_mm_per_s": -1.06, "Vzz_1e21_V_per_m2": 11.7, "asymmetry": 0.77, "Vzz_axis": "at right angles to c"}}}, "structure": {"cell": {"a": 7.009, "c": 6.285}, "sites": [["Ba", "2d", "1/3", "2/3", 0.1578], ["Ag", "1a", 0, 0, 0], ["Sn", "6i", 0.173, 0.827, 0.6702]], "relaxed_in": "r²SCAN", "starting_structure": "a calculated one from the Alexandria database"}, "ground_state": {"method": "r²SCAN", "program": "dft", "energy_above_hull_meV_per_atom": 43, "magnetic_order": "none"}, "notes_on_the_results": {"notes": ["By Löwdin's projections, Sn's valence shell holds 1.51 s and 2.61 p electrons, of which the p orbital along the axis of Vzz holds 0.79 electrons, and the two across it 0.91 each on average. These counts move charge from anions to cations, so they compare only between sites with like neighbours, and to about 0.03 electron. In our tests an imbalance of under 0.2 electron followed the gradient poorly. In a few test crystals an s electron was worth about +3.6 mm/s of shift, and a p electron −0.4."]}, "run_times": {"this_property": ["r²SCAN single point with electric field gradients, 2 runs (9 atoms): 13 s (810 k-points) and 19 s (1,911 k-points) on 16 vCPUs (AMD EPYC).", "r²SCAN single point (9 atoms, 384 k-points): 31 s on 4 vCPUs (AMD EPYC).", "Together these used 11 vCPU-minutes."]}}